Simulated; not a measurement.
{"formula": "MgCr2B6", "space_group": "Immm", "property": "electric field gradients and quadrupole couplings", "method": {"name": "r²SCAN", "program": "dft", "known_error": "In our tests on 74 crystals, none a known magnet or with a U, 83 quadrupole couplings lay typically 10% from the measured ones, but small ones can be far off, and in four salts with nearly degenerate d orbitals Fe's Mössbauer splittings were mostly 1.6 to 3 times too large."}, "notes": ["The gradients are for atoms at rest. Vzz is the tensor's principal value of largest size. A coupling is the size of eQVzz/h, for the isotope's tabulated quadrupole moment Q (Stone, IAEA, INDC(NDS)-0833, 2021). A site's number counts its element's sites in the structure's order.", "The gradients are those of the magnetic state, whose order, uneven filling of the orbitals or slight distortion can give a site a gradient or an asymmetry that the structure's symmetry forbids. Where it makes a site's atoms differ, the largest is given. An NQR line leaves out the hyperfine field of that order, which would split it.", "The remaining notes are on the crystal's structure and ground state.", "r²SCAN puts the magnetic metals Cr, Fe and Co too low in energy beside many of their compounds, so one that has been made can seem unstable, most of all where that element is among its competing phases."], "caution": "Some of these results are doubtful; see the notes after them.", "structure": {"cell": {"a": 2.976, "b": 6.695, "c": 8.073}, "sites": [["Mg", "2a", 0, 0, 0], ["Cr", "4j", 0.5, 0, 0.3364], ["B", "4h", 0, 0.1344, 0.5], ["B", "8l", 0, 0.2377, 0.3052]], "relaxed_in": "r²SCAN", "starting_structure": "a calculated one, made by putting other elements into a structure from the Materials Project or the Crystallography Open Database and relaxing it with the learned potential PET-OMat"}, "values": {"sites": {"Mg": {"Vzz_1e21_V_per_m2": 1.19, "asymmetry": 0.18, "isotope": "25Mg", "quadrupole_coupling_size_MHz": 5.72, "highest_NQR_line_MHz": 1.7}, "Cr": {"Vzz_1e21_V_per_m2": 3.46, "asymmetry": 0.28, "isotope": "53Cr", "quadrupole_coupling_size_MHz": 12.5, "highest_NQR_line_MHz": 6.35}, "B1": {"Vzz_1e21_V_per_m2": -0.6, "asymmetry": 0.22, "Vzz_axis": "along c", "isotope": "11B", "quadrupole_coupling_size_MHz": 0.589, "highest_NQR_line_MHz": 0.297}, "B2": {"Vzz_1e21_V_per_m2": 1.23, "asymmetry": 0.55, "Vzz_axis": "at 67° to its shortest bond (to B)", "isotope": "11B", "quadrupole_coupling_size_MHz": 1.21, "highest_NQR_line_MHz": 0.635}}}, "ground_state": {"method": "r²SCAN", "program": "dft", "energy_above_hull_meV_per_atom": 71, "magnetic_order": "antiferromagnetic"}, "notes_on_the_results": {"notes": ["By Löwdin's projections, B1's p orbital along the axis of Vzz holds 0.90 electrons, and the two across it 0.88 each on average; B2's p orbital along the axis of Vzz holds 0.86 electrons, and the two across it 0.90 each on average. These counts move charge from anions to cations, so they compare only between sites with like neighbours, and to about 0.03 electron. In our tests an imbalance of under 0.2 electron followed the gradient poorly.", "At Mg and Cr, a coarser mesh of k-points may change the gradient by up to a quarter, or by 0.04 × 10²¹ V/m² where it is small.", "The remaining notes are on the crystal's structure and ground state.", "DFT often gives a metal weak moments that the real one lacks, so this one's may not be real."]}, "run_times": {"this_property": ["r²SCAN single point with electric field gradients, 2 runs (18 atoms, spin-polarised): 52 s (504 k-points) and 1.9 min (1,152 k-points) on 16 vCPUs (AMD EPYC).", "r²SCAN single point (18 atoms, 504 k-points, spin-polarised): 59 s on 16 vCPUs (AMD EPYC).", "Together these used 60 vCPU-minutes."]}}